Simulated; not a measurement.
{"formula": "Pd6Ag5Zn", "space_group": "Cmmm", "property": "optical response and colour of a metal", "method": {"name": "r²SCAN", "program": "dft", "known_error": "In our tests on 21 metals, its reflectance near 633 nm missed the measured one by 4 percentage points in the median, but by 19 to 28 in copper, TiN and AuAl₂, and in an earlier test by 38 in VN."}, "notes": ["The spectrum is that of independent particles, without local fields or spin–orbit coupling. The free electrons' damping isn't calculated, but taken as 0.1 eV. The transitions between bands are smeared by 0.1 eV, and their lifetimes, which would smooth peaks and dips, are left out.", "A reflectance is a flat surface's at normal incidence, and the colour is that of its mirror reflection in daylight. They and ε are means over polarisations. The film is free-standing and has that mean ε, and the sunlight is AM1.5G. The sphere is far smaller than the wavelength, and a value for a range is a mean over photon energy.", "r²SCAN puts the filled d bands of Ag too high, so any transitions from them begin too low, in a true metal by some tenths of an eV.", "The lowest plasmon is taken as the first energy at which ε₁ rises through zero with an ε₂ under 2, or under 5 if that zero is sharp."], "structure": {"cell": {"a": 4.117, "b": 12.337, "c": 7.433}, "sites": [["Pd", "4k", 0, 0, 0.2639], ["Pd", "8n", 0, 0.338, 0.2557], ["Ag", "2b", 0.5, 0, 0], ["Ag", "4i", 0, 0.167, 0], ["Ag", "4j", 0, 0.1689, 0.5], ["Zn", "2c", 0.5, 0, 0.5]], "relaxed_in": "r²SCAN", "starting_structure": "a calculated one from the Alexandria database"}, "values": {"unscreened_plasma_energy_of_free_electrons_eV": 6.13, "polarisation_of_plasmon_and_onset": "none, as they are those of the mean ε", "lowest_plasmon_eV": null, "interband_onset_eV": null, "reflectance_percent": {"450 nm": 51, "550 nm": 57, "633 nm": 58, "650 nm": 57}, "permittivity_at_633_nm": {"ε1": -4.5, "ε2": 18}, "interband_ε2": {"0.5 eV": 14, "0.75 eV": 11, "1 eV": 15, "1.25 eV": 15, "1.5 eV": 16, "2 eV": 17, "3 eV": 10, "5 eV": 4.8}, "plasmonic_quality_−ε1/ε2_at_633_nm": 0.26, "colour_CIELAB": {"L*": 80, "a*": 0, "b*": 5, "C*": 5}, "sunlight_absorbed_by_an_opaque_piece_percent": 36, "daylight_through_a_10_nm_film_percent": 29, "width_of_hyperbolic_range_eV": 0.0, "absorption_of_a_small_sphere_in_water_um2_per_um3": {"400 to 700 nm": 21, "700 to 1350 nm": 6.8}, "mean_interband_ε2_from_800_to_2500_nm": 14}, "ground_state": {"method": "r²SCAN", "program": "dft", "energy_above_hull_meV_per_atom": 38, "magnetic_order": "none"}, "notes_on_the_results": {"notes": ["The free electrons' plasma energy is 6.13 eV (6.1 along a, 6.1 along b and 6.2 along c). The mean ε₁ first rises through zero at 6.68 eV, but with an ε₂ of 2.6 that is too damped to count as a plasmon. With such a loss a zero counts only if its width is under a fifth of its energy, and this one's width is 5.10 eV. The mean ε has no plasmon up to 24 eV.", "Up to 8 eV, the mean ε₂ of the transitions between bands has a local peak of 17 at 1.9 eV. It is already over 1 at 0.3 eV, the lowest energy that is looked at, so no onset is given.", "The absorption of a small sphere of it in water has no strong, clear peak between 0.5 and 5 eV, but rises to 95 μm² per μm³ by 5 eV. The sphere's plasmon needs ε₁ near −3.5 and a small ε₂.", "From 6.62 eV to 6.75 eV, ε₁ is negative for one polarisation and positive for another. But to count as hyperbolic it has to be larger in size than ε₂ in both, and no such range is 0.05 eV wide. Within that stretch it comes nearest at 6.69 eV, where ε is 0.01 + 2.6i along a, 0.08 + 2.7i along b and −0.07 + 2.6i along c."]}, "run_times": {"this_property": ["r²SCAN single point with independent-particle optics (12 atoms, 324 k-points, 197 bands, k·p interpolation between the k-points): 2.8 min on 4 vCPUs (AMD EPYC)."]}}